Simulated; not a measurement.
{"formula": "SrZnF4", "space_group": "P2_1/c", "property": "spin–orbit splittings at the band edges", "method": {"name": "r²SCAN with spin–orbit coupling", "program": "dft", "known_error": "In our tests on 11 semiconductors with no atom heavier than tellurium, r²SCAN's split-off energies were typically 5% under the measured ones (in Carrier and Wei, arXiv:cond-mat/0403409), while its gaps are usually too narrow, and its spin splittings have had only one test against measurement (Sakano et al., arXiv:1205.3005)."}, "notes": ["The bands, and so the gap, were made self-consistent with spin–orbit coupling, with no atom moved.", "The crystal has an inversion, which with time reversal keeps every level twofold, so no band's spins are split.", "Coordinates of k are in the reciprocal axes of the conventional cell.", "The remaining notes are on the crystal's structure and ground state.", "The gap of a halide in r²SCAN is typically 25 to 35% too narrow, by our tests."], "caution": "The crystal's structure or ground state is in some doubt; see the notes after the results.", "structure": {"cell": {"a": 5.372, "b": 5.622, "c": 5.48, "beta": 94.97}, "sites": [["Sr", "2a", 0, 0, 0], ["Zn", "2d", 0.5, 0, 0.5], ["F", "4e", 0.1862, 0.1418, 0.3931], ["F", "4e", 0.3426, 0.7027, 0.2697]], "relaxed_in": "r²SCAN", "starting_structure": "a calculated one from the Alexandria database"}, "values": {"r²SCAN_gap_without_the_coupling_eV": 5.41, "r²SCAN_gap_with_the_coupling_eV": 5.4, "valence_top_at": "zone-boundary point k = (0.5, 0, 0)", "conduction_bottom_at": "Γ", "valence_spin_splitting_meV": 0, "valence_spin_splitting_coefficient_α_eV_Å": 0, "conduction_spin_splitting_meV": 0, "conduction_spin_splitting_coefficient_α_eV_Å": 0}, "ground_state": {"method": "r²SCAN", "program": "dft", "energy_above_hull_meV_per_atom": 52, "magnetic_order": "none"}, "notes_on_the_results": {"notes": ["Without the coupling, neither edge is a threefold level that lies clear of the other bands, so no split-off energy is given.", "The remaining notes are on the crystal's structure and ground state.", "Another structure of this formula, one built by analogy with a form of BaZnF₄, in space group Cmc2_1, lies 37 meV per atom below the crystal.", "Another structure of this formula, a measured one (COD 1529059) in space group I4_1/a, lies 35 meV per atom below the crystal."]}, "run_times": {"this_property": ["r²SCAN+SOC single point with band energies (12 atoms, 54 k-points, with a search for the band edges over many further k-points): 13 s on 16 vCPUs (Intel Xeon)."]}}